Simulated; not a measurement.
{"formula": "ScNi3Zn2", "space_group": "P6/mmm", "property": "plasma frequency and Fermi velocity", "method": {"name": "r²SCAN", "program": "The DFT code and BoltzTraP2 26.3.1", "known_error": "In our tests on 28 metals, its plasma frequencies missed the measured ones by 13% in the median and were mostly too high, most of all in the magnets Fe and FeSn, at 1.7 and 2.6 times the measured."}, "notes": ["BoltzTraP2 interpolated the bands from 1260 irreducible k-points. The sums over the Fermi surface are at 300 K, without spin–orbit coupling. The plasma frequency is Drude's, unscreened. All electrons are taken to have one mean free path λ, which isn't calculated. Correlations that make electrons heavier are left out."], "structure": {"cell": {"a": 4.954, "c": 3.836}, "sites": [["Sc", "1a", 0, 0, 0], ["Ni", "3g", 0.5, 0, 0.5], ["Zn", "2c", "1/3", "2/3", 0]], "relaxed_in": "r²SCAN", "starting_structure": "a calculated one from the Alexandria database"}, "values": {"plasma_frequency_eV": 4.41, "rms_fermi_velocity_1e5_m_per_s": 4.2, "resistivity_times_mean_free_path_1e-16_ohm_m2": 11.6, "lowest_plasma_frequency_eV": 3.22, "highest_plasma_frequency_eV": 6.13, "resistivity_times_mean_free_path_along_best_axis_1e-16_ohm_m2": 6.99, "resistivity_times_mean_free_path_along_worst_axis_1e-16_ohm_m2": 17.2}, "ground_state": {"method": "r²SCAN", "program": "dft", "energy_above_hull_meV_per_atom": 83, "magnetic_order": "none"}, "notes_on_the_results": {"notes": ["The plasma frequency is 3.22 eV in the ab plane and 6.13 along c, with a root mean square of 4.41. On their own k-mesh, these sums have 0.57 states per eV and atom at the Fermi level.", "The resistivity times λ is 17.2 × 10⁻¹⁶ Ω m² in the ab plane and 6.99 along c, with a harmonic mean of 11.6."]}, "run_times": {"this_property": ["r²SCAN single point with band energies, 5 runs (6 atoms, 640 k-points): from 9 s (bands at 98 k-points) to 29 s (bands at 320 k-points) on 4 vCPUs, summing to 1.7 min.", "r²SCAN single point with band energies, 2 runs (6 atoms, 640 k-points): 7 s (bands at 520 k-points) and 10 s (bands at 1,260 k-points) on 16 vCPUs (AMD EPYC).", "BoltzTraP2, band interpolation and Boltzmann transport, 4 runs (6 atoms, 6 bands): from 4 s (98 irreducible k-points) to 23 s (1,260 irreducible k-points) on 4 vCPUs, summing to 42 s.", "Together these used 14 vCPU-minutes."]}}